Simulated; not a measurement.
{"formula": "CuMoO4", "space_group": "P-1", "property": "magnetic ground state among collinear orders", "method": {"name": "r²SCAN", "program": "dft", "known_error": "On insulators without a U in our tests, it told rightly whether a magnet has a net moment or is an antiferromagnet in 124 of 135, missed measured ordered moments by 0.4 μB on average, and gave an order to 9 of 22 that really have none. Its competing phases and elements may have used one too. Put on one zero, their energies agreed within 0.13 meV per atom in nine of ten, but about one magnetic run in fifty ended in another state."}, "notes": ["The moments are spins alone, and a site's is that within a sphere whose radius is about 0.4 of its atom's shortest bond.", "A label such as Cu1 counts that element's sites, in the structure's order."], "caution": "Some of these results are doubtful; see the notes after them.", "structure": {"cell": {"a": 6.758, "b": 8.354, "c": 9.966, "alpha": 97.27, "beta": 106.67, "gamma": 100.89}, "sites": [["Cu", "2i", 0.0387, 0.117, 0.2624], ["Cu", "2i", 0.2481, 0.699, 0.9073], ["Cu", "2i", 0.453, 0.2942, 0.5102], ["Mo", "2i", 0.007, 0.727, 0.3949], ["Mo", "2i", 0.3017, 0.4191, 0.1542], ["Mo", "2i", 0.4921, 0.9629, 0.7506], ["O", "2i", -0.0009, 0.091, 0.6789], ["O", "2i", 0.0494, 0.2772, 0.1343], ["O", "2i", 0.0845, 0.444, 0.7418], ["O", "2i", 0.1563, 0.2892, 0.4911], ["O", "2i", 0.2459, 0.8559, 0.7779], ["O", "2i", 0.2452, 0.5667, 0.0503], ["O", "2i", 0.2745, 0.7359, 0.4997], ["O", "2i", 0.3425, 0.162, 0.3162], ["O", "2i", 0.3426, 0.9265, 0.0869], ["O", "2i", 0.4346, 0.1052, 0.6448], ["O", "2i", 0.4325, 0.5203, 0.3327], ["O", "2i", 0.4669, 0.3095, 0.0911]], "relaxed_in": "r²SCAN", "starting_structure": "a calculated one from the Materials Project"}, "values": {"magnetic_order": "ferrimagnetic", "kind_of_order_is_decided_in_this_method": false, "net_moment_μB_per_formula_unit": 0.33, "magnetisation_T": 0.045, "site_moments_μB": {"Cu1": -0.67, "Cu2": 0.7, "Cu3": 0.69, "O1": -0.04, "O4": 0.05, "O6": 0.06, "O7": 0.05, "O11": 0.04, "O12": 0.05}, "list_of_orders": [{"order": "spins opposed in all of the Cu1–Cu2 pairs at 2.96 Å, all of the Cu1–Cu3 pairs at 3.10 Å, none of the Cu3–Cu3 pairs at 3.43 Å, all at 5.05 Å and none of the Cu2–Cu2 pairs at 5.16 Å", "energy_meV_per_magnetic_atom": -3.5}, {"order": "spins opposed in all of the Cu1–Cu2 pairs at 2.96 Å, all of the Cu1–Cu3 pairs at 3.10 Å, all of the Cu3–Cu3 pairs at 3.43 Å, all at 5.05 Å and none of the Cu2–Cu2 pairs at 5.16 Å", "energy_meV_per_magnetic_atom": -3.4}, {"order": "spins opposed in all of the Cu1–Cu2 pairs at 2.96 Å, all of the Cu1–Cu3 pairs at 3.10 Å, all of the Cu3–Cu3 pairs at 3.43 Å, none at 5.05 Å and none of the Cu2–Cu2 pairs at 5.16 Å", "energy_meV_per_magnetic_atom": -3.1}, {"order": "the ground state's order (spins opposed in all of the Cu1–Cu2 pairs at 2.96 Å, all of the Cu1–Cu3 pairs at 3.10 Å, none of the Cu3–Cu3 pairs at 3.43 Å, none at 5.05 Å and none of the Cu2–Cu2 pairs at 5.16 Å)", "energy_meV_per_magnetic_atom": -2.8}, {"order": "parallel spins", "energy_meV_per_magnetic_atom": 0}]}, "ground_state": {"method": "r²SCAN", "program": "dft", "energy_above_hull_meV_per_atom": 10}, "notes_on_the_results": {"notes": ["By their coarse meshes of k-points, the list's energies can be several meV off.", "The crystal lies 10 meV per atom above another structure of this formula, a measured one (COD 1535336) in space group P-1 too but with its atoms arranged differently.", "The magnetic order is undecided, since the lowest states are too close to rank with confidence. One of them has opposed spins and no net moment, and the values are for another. Spins are opposed in all of the Cu1–Cu2 pairs at 2.98 Å and in all of the Cu1–Cu3 pairs at 3.11 Å.", "No state is clearly lower than this one, of those found from 44 collinear starts. The list's distances and energies, per Cu, are from rougher runs with fewer k-points, on the structure relaxed from parallel spins. With the two compared states relaxed and with the full k-points, this state lies 3.5 meV per Cu below parallel spins. The order that is lowest in the list has no final run to set against this one, so the pattern of the opposed spins is in doubt. The list leaves out further states, from −3.0 up.", "Without a U, the gap in r²SCAN of a compound with moments on an open d shell can be several times too narrow."]}}